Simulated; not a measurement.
{"formula": "YAu2Ga", "space_group": "P6_3/mmc", "property": "electric field gradients and quadrupole couplings", "method": {"name": "r²SCAN", "program": "dft", "known_error": "These runs use's own PAW data, which differ from the ground state's."}, "notes": ["The gradients are for atoms at rest. Vzz is the tensor's principal value of largest size. A coupling is the size of eQVzz/h, for the isotope's tabulated quadrupole moment Q (Stone, IAEA, INDC(NDS)-0833, 2021).", "Spin–orbit coupling is left out, which can move the gradients at and beside Au. In our tests it moved some heavy elements' by next to nothing, and Bi's in Bi₂Se₃ by over half."], "caution": "Some of these results are doubtful; see the notes after them.", "values": {"sites": {"Y": {"Vzz_1e21_V_per_m2": -2.81, "asymmetry": 0.0}, "Au": {"Vzz_1e21_V_per_m2": -2.25, "asymmetry": 0.0, "Vzz_axis": "along c (along its bonds to Au and Y)", "isotope": "197Au", "quadrupole_coupling_size_MHz": 29.8, "highest_NQR_line_MHz": 14.9}, "Ga": {"Vzz_1e21_V_per_m2": 8.32, "asymmetry": 0.0, "isotope": "69Ga", "quadrupole_coupling_size_MHz": 34.4, "highest_NQR_line_MHz": 17.2}}}, "structure": {"cell": {"a": 4.533, "c": 9.064}, "sites": [["Y", "2c", "1/3", "2/3", 0.25], ["Au", "4f", "1/3", "2/3", 0.5875], ["Ga", "2a", 0, 0, 0]], "relaxed_in": "r²SCAN", "starting_structure": "a calculated one from the Alexandria database"}, "ground_state": {"method": "r²SCAN", "program": "dft", "energy_above_hull_meV_per_atom": 17, "magnetic_order": "none"}, "notes_on_the_results": {"notes": ["By Löwdin's projections in the DFT code, Au's d orbitals hold 9.58 electrons, and dxy + dx²−y² − (dxz + dyz)/2 − dz² is −0.01, with z along the axis of Vzz. These counts move charge from anions to cations, so they compare only between sites with like neighbours, and to about 0.03 electron. A positive imbalance makes Vzz more positive, but uneven p orbitals, which aren't counted, often outweigh it.", "The gradient at Au is less sure than the known error says. Those of linear gold(I) were 11 to 38% too small, and those of square-planar gold(III) up to 1.9 mm/s off, most of all where the measured one is near zero.", "At Y and Ga, a coarser mesh of k-points may change the gradient by up to a quarter, or by 0.04 × 10²¹ V/m² where it is small."]}, "run_times": {"this_property": ["r²SCAN single point with electric field gradients (8 atoms, 2,916 k-points): 70 s on 4 vCPUs (Intel Xeon).", "r²SCAN single point with electric field gradients on a coarser k-mesh as a check (8 atoms, 1,372 k-points): 38 s on 4 vCPUs (Intel Xeon).", "r²SCAN single point (8 atoms, 726 k-points): 22 s on 4 vCPUs (AMD EPYC).", "Together these used 8.7 vCPU-minutes."]}}